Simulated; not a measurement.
{"formula": "SrMgNiH4", "space_group": "P2_13", "property": "Bader charges", "method": {"name": "r²SCAN, with Bader's analysis of the density", "program": "our DFT code", "known_error": "In our tests on over 100 crystals, our DFT code's and VASP's mean charges of an element differed by 0.01 e in the median, and by about 0.3 e at most, in perchlorates, where our DFT code's match a calculation with all the electrons."}, "notes": ["Sites are numbered by element in the order of the structure's list, and are given only where an element's atoms differ by 0.05 e or more.", "A Bader charge is not an oxidation state: in a salt it's usually smaller, and in an alloy it also counts how the atoms share the space.", "Our own script averages the atoms' charges, and gives any maximum of the density on a bond between two like atoms of a non-metal or metalloid to those atoms.", "The remaining notes are on the crystal's structure and ground state.", "The gap in r²SCAN is typically 20 to 30% too narrow, by our tests."], "structure": {"cell": {"a": 6.873}, "sites": [["Sr", "4a", 0.337, 0.337, 0.337], ["Mg", "4a", 0.652, 0.652, 0.652], ["Ni", "4a", 0.0612, 0.0612, 0.0612], ["H", "4a", 0.9279, 0.9279, 0.9279], ["H", "12b", 0.0398, 0.5816, 0.2337]], "relaxed_in": "r²SCAN", "starting_structure": "a measured one, of the deuterated compound, from the Crystallography Open Database"}, "values": {"mean_charges_e": {"Sr": 1.48, "Mg": 1.61, "Ni": -0.54, "H": -0.64}, "charges_of_unlike_sites_e": {"H1": -0.59, "H2": -0.66}, "mean_basin_volumes_Å3": {"Sr": 19.0, "Mg": 6.2, "Ni": 17.5, "H": 9.6}}, "ground_state": {"method": "r²SCAN", "program": "our DFT code", "energy_above_hull_meV_per_atom": 0, "magnetic_order": "none"}, "run_times": {"this_property": ["Our DFT code, r²SCAN single point with Bader charges (28 atoms, 128 k-points): 34 s on 4 vCPUs (AMD EPYC)."]}}